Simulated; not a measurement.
{"material": "HfPtAl", "space_group": "P-62c (190)", "method": "Plane-wave PAW DFT in our DFT code, on a perfect, fully ordered crystal, which may really be disordered, or stable only at another pressure or temperature. The main method, r²SCAN, relaxed it at 0 K within its space group, and searched its primitive cell for a lower electronic or magnetic state. Its Fermi surface is in r²SCAN, PBEsol, LAK (the meta-GGA of Lebeda, Aschebrock and Kümmel), HSE06 and r²SCAN with spin–orbit coupling, all from that structure and any moments, with no further search. Spin–orbit coupling is left out unless it's named. The interpolated bands were cut into sheets at a row of energies, for a thermal mean at 295 K, and Chambers's formula was summed over the electrons' semiclassical orbits on them, without magnetic breakdown. Except in any section on phonons, the scattering isn't calculated. Every state is assumed to have either the same mean free path λ or the same relaxation time, whose size then cancels from the weak-field Hall coefficient. In r²SCAN with spin–orbit coupling the sheets are the program's coarser ones, since the run with the usual ones failed. The Hall tensors for assumed scattering in r²SCAN with spin–orbit coupling, at 295 K, and any bands' parts of them, come instead from further runs, in which our own code summed the weak-field limit of Chambers's formula over the sheets' triangles, with no orbits. Those sheets were cut at the usual accuracy.", "definitions": "The Hall tensor R is that of E = (R B) × J, and is negative for electrons. Its mean is a third of its trace. The Hall density is 1/|eR|, from that mean, and counts the carriers only for a single round pocket. ρλ is the resistivity times an equal path, and its mean is that of the mean conductivity. The Hall mobility is the size of the mean R over the mean resistivity, so in an anisotropic metal it mixes directions. It's left out where the anisotropy is extreme, or puts it above the mobility for every choice of axes. The ballistic conductance is per area of the named plane. x lies along a, y in the plane of a and b, and z at right angles to both.", "tests": "Our tests, as shares of a Hall tensor's largest component (or of 0.5e-10 m³/C, if that is more), for assumed scattering: in the main method, finer meshes and sheets moved about 4,000 metals' tensors at 0 K by a median 0.3%, about one in 100 by over 10%, and the worst by 56%. Our own sum over the triangles stands in for the orbits where the usual sheets failed, where ρλ differs over tenfold between directions, or where the tensors at 0 and 295 K lie very far apart. In PBEsol, VASP with BoltzTraP2 repeated 131 cells of up to 8 atoms within a median 2.5% for equal paths and 5% for equal times, though a tenth were over about 20% off, and the worst 73%. The finer settings moved the mean transverse magnetoresistance at 100 T nm by a median 0.3% of itself and up to 20%, where it's over 0.001%. HSE06's k-mesh is twice as coarse as the others', and neither it nor the phonons' meshes were tested.", "lab_check": "Our Hall coefficients missed their lab check, which was fixed beforehand for equal paths. In 15 nonmagnetic compounds at room temperature, two of them silicides and none an aluminide, the main method's differed from the measured ones by a median 59%, with one sign wrong, and 5 of 14 elements' signs were wrong too. For equal times the compounds' differed by 57%, with no sign wrong. With the phonons' own scattering they differed by 39%, with no sign wrong, in the 14 that gave a value. Most of the measurements are of films or were read off figures, and three doubtful ones were left out. Other studies of three of our worst misses, which we looked for only afterwards, differ from those used by up to tenfold and lie nearer to ours, so these figures may overstate our errors up to twofold.", "doubts": ["Some of these results are doubtful; see the notes after them."], "with_the_phonons'_scattering": "Its phonons weren't calculated, so its stability is unchecked too.", "Hall_coefficient_at_295_K_for_assumed_scattering_1e-10_m3_C": {"r²SCAN": {"equal_mean_free_paths": {"field along a": 3.36, "field along c": 21.9, "mean": 9.54}, "equal_relaxation_times": {"field along a": 2.66, "field along c": 62.8, "mean": 22.7}}, "PBEsol": {"equal_mean_free_paths": {"field along a": 2.49, "field along c": 21.7, "mean": 8.89}, "equal_relaxation_times": {"field along a": 1.98, "field along c": 61.4, "mean": 21.8}}, "LAK": {"equal_mean_free_paths": {"field along a": 3.93, "field along c": 22.3, "mean": 10.1}, "equal_relaxation_times": {"field along a": 2.99, "field along c": 62.1, "mean": 22.7}}, "HSE06": {"equal_mean_free_paths": {"field along a": 3.47, "field along c": 21.8, "mean": 9.6}, "equal_relaxation_times": {"field along a": 1.19, "field along c": 61.7, "mean": 21.3}}, "r²SCAN with spin–orbit coupling": {"equal_mean_free_paths": {"field along a": 2.04, "field along c": 24.6, "mean": 9.55}, "equal_relaxation_times": {"field along a": -3.53, "field along c": 29.9, "mean": 7.6}}}, "its_mean_for_equal_paths": {"sign": "All 5 methods with a value have it positive, though they share that assumption.", "range_across_methods_1e-10_m3_C": 1.21, "as_percent_of_their_mean_size": 13.0}, "from_that_mean": {"r²SCAN": {"sign": "as of holes", "Hall_density_1e22_per_cm3": 0.654, "Hall_density_per_atom": 0.114, "Hall_mobility_for_each_nm_of_path_cm2_V_s": 3.36}, "PBEsol": {"sign": "as of holes", "Hall_density_1e22_per_cm3": 0.702, "Hall_density_per_atom": 0.122, "Hall_mobility_for_each_nm_of_path_cm2_V_s": 3.19}, "LAK": {"sign": "as of holes", "Hall_density_1e22_per_cm3": 0.621, "Hall_density_per_atom": 0.108, "Hall_mobility_for_each_nm_of_path_cm2_V_s": 3.53}, "HSE06": {"sign": "as of holes", "Hall_density_1e22_per_cm3": 0.65, "Hall_density_per_atom": 0.113, "Hall_mobility_for_each_nm_of_path_cm2_V_s": 2.87}, "r²SCAN with spin–orbit coupling": {"sign": "as of holes", "Hall_density_1e22_per_cm3": 0.653, "Hall_density_per_atom": 0.114, "Hall_mobility_for_each_nm_of_path_cm2_V_s": 2.53}}, "by_band_in_r²SCAN_for_equal_paths": {"about": "The bands near the Fermi level, upwards in energy, but for those with next to no part. Two that a screw axis sticks together on a face of the zone count as one.", "bands": [{"percent_of_the_conductivity": 0.0, "part_of_the_mean_Hall_coefficient_1e-10_m3_C": 0.036}, {"percent_of_the_conductivity": 0.1, "part_of_the_mean_Hall_coefficient_1e-10_m3_C": 0.137}, {"percent_of_the_conductivity": 5.6, "part_of_the_mean_Hall_coefficient_1e-10_m3_C": 5.34}, {"percent_of_the_conductivity": 41.7, "part_of_the_mean_Hall_coefficient_1e-10_m3_C": 6.79}, {"percent_of_the_conductivity": 52.5, "part_of_the_mean_Hall_coefficient_1e-10_m3_C": -2.77}]}, "magnetoresistance": {"about": "The rise of the resistivity in a field, in % and to no finer than 0.001, for equal paths. It depends only on the field times the path. A mean is over fields and currents along x, y and z. These values have no lab check.", "transverse_mean": {"r²SCAN": {"100 T nm": 1.8, "1000 T nm": 56.0}, "PBEsol": {"100 T nm": 2.0, "1000 T nm": 62.0}, "LAK": {"100 T nm": 1.7, "1000 T nm": 49.0}, "HSE06": {"100 T nm": 1.9, "1000 T nm": 65.0}, "r²SCAN with spin–orbit coupling": {"100 T nm": 2.4, "1000 T nm": 66.0}}, "longitudinal_mean": {"r²SCAN": {"100 T nm": 0.74, "1000 T nm": 15.0}, "PBEsol": {"100 T nm": 0.88, "1000 T nm": 17.0}, "LAK": {"100 T nm": 0.67, "1000 T nm": 13.0}, "HSE06": {"100 T nm": 0.61, "1000 T nm": 12.0}, "r²SCAN with spin–orbit coupling": {"100 T nm": 0.95, "1000 T nm": 17.0}}, "in_r²SCAN_at_100_T_nm": {"field along x": {"current along x": 1.0, "current along y": 2.3, "current along z": 1.8}, "field along y": {"current along x": 2.3, "current along y": 1.0, "current along z": 1.8}, "field along z": {"current along x": 1.4, "current along y": 1.4, "current along z": 0.17}}}, "Fermi_surface": {"r²SCAN": {"rho_lambda_1e-16_ohm_m2": {"along a": 50.7, "along c": 15.1, "mean": 28.4}, "mean_speed_1e5_m_s": 2.57, "ballistic_conductance_1e15_S_m2": {"(0001)": 0.387, "(10-10)": 0.174, "(11-20)": 0.178, "(10-11)": 0.295}}, "PBEsol": {"rho_lambda_1e-16_ohm_m2": {"along a": 53.9, "along c": 14.2, "mean": 27.9}, "mean_speed_1e5_m_s": 2.45, "ballistic_conductance_1e15_S_m2": {"(0001)": 0.41, "(10-10)": 0.171, "(11-20)": 0.175, "(10-11)": 0.301}}, "LAK": {"rho_lambda_1e-16_ohm_m2": {"along a": 45.3, "along c": 16.3, "mean": 28.5}, "mean_speed_1e5_m_s": 2.63, "ballistic_conductance_1e15_S_m2": {"(0001)": 0.361, "(10-10)": 0.185, "(11-20)": 0.187, "(10-11)": 0.292}}, "HSE06": {"rho_lambda_1e-16_ohm_m2": {"along a": 54.6, "along c": 18.8, "mean": 33.4}, "mean_speed_1e5_m_s": 2.67, "ballistic_conductance_1e15_S_m2": {"(0001)": 0.316, "(10-10)": 0.157, "(11-20)": 0.159, "(10-11)": 0.248}}, "r²SCAN with spin–orbit coupling": {"rho_lambda_1e-16_ohm_m2": {"along a": 62.5, "along c": 21.0, "mean": 37.7}, "mean_speed_1e5_m_s": 2.64, "ballistic_conductance_1e15_S_m2": {"(0001)": 0.283, "(10-10)": 0.138, "(11-20)": 0.139, "(10-11)": 0.22}}}, "at_0_K": {"Hall_coefficient_1e-10_m3_C": {"r²SCAN": {"equal_mean_free_paths": {"field along a": 4.99, "field along c": 19.7, "mean": 9.88}, "equal_relaxation_times": {"field along a": 3.56, "field along c": 58.4, "mean": 21.9}}}, "largest_change_of_a_component_with_finer_meshes_and_sheets_in_r²SCAN": {"equal_mean_free_paths": {"1e-10_m3_C": 0.042, "percent_of_the_largest_component": 0.2}, "equal_relaxation_times": {"1e-10_m3_C": 0.22, "percent_of_the_largest_component": 0.4}}}, "copper_calculated_likewise": {"Hall_coefficient_at_295_K_1e-10_m3_C": {"with_the_phonons'_scattering": {"r²SCAN": -0.399, "PBEsol": -0.389, "RPBE": -0.477}, "equal_mean_free_paths": {"r²SCAN": -0.357, "PBEsol": -0.358, "LAK": -0.35, "HSE06": -0.375}, "equal_relaxation_times": {"r²SCAN": -0.452, "PBEsol": -0.453, "LAK": -0.444, "HSE06": -0.472}}, "transverse_magnetoresistance_at_100_T_nm_percent": {"r²SCAN": 0.027, "PBEsol": 0.027, "LAK": 0.027, "HSE06": 0.028}}, "structure_in_r²SCAN": {"conventional_cell": {"lengths_A": [7.0921, 7.0921, 7.1777], "angles_deg": [90.0, 90.0, 120.0]}, "primitive_vectors_A": [[7.0921, 0.0, 0.0], [-3.5461, 6.142, 0.0], [0.0, 0.0, 7.1777]], "fractional_sites": [["Hf", 0.0211, 0.4136, 0.25], ["Hf", 0.5864, 0.6074, 0.25], ["Hf", 0.3926, 0.9789, 0.25], ["Hf", 0.4136, 0.0211, 0.75], ["Hf", 0.6074, 0.5864, 0.75], ["Hf", 0.9789, 0.3926, 0.75], ["Pt", 0.0, 0.0, 0.25], ["Pt", 0.0, 0.0, 0.75], ["Pt", 0.3333, 0.6667, 0.5294], ["Pt", 0.3333, 0.6667, 0.9706], ["Pt", 0.6667, 0.3333, 0.4706], ["Pt", 0.6667, 0.3333, 0.0294], ["Al", 0.7412, 0.0, 0.0], ["Al", 0.0, 0.7412, 0.0], ["Al", 0.2588, 0.2588, 0.0], ["Al", 0.7412, 0.0, 0.5], ["Al", 0.0, 0.7412, 0.5], ["Al", 0.2588, 0.2588, 0.5]]}, "notes_on_the_results": {"doubts": ["In HSE06 the program warned of a possible lower state, with a gap or unpaired spins, though true metals can get that warning too. None was searched for.", "In r²SCAN its ρλ differs 3.4-fold between directions, so a polycrystal's Hall coefficient can lie far from this mean."]}, "run_times": ["r²SCAN relaxation of the crystal, with a search for lower electronic states, in our DFT code (18 atoms): 321 s on 32 vCPUs (AMD EPYC).", "r²SCAN Fermi sheets at 295 K, with their orbits in a magnetic field, in our DFT code (18 atoms): 460 s on 16 vCPUs (Intel Xeon).", "r²SCAN Fermi sheets at 0 K, with their orbits in a magnetic field, in our DFT code, 2 runs (18 atoms): 111 to 231 s each on 16 vCPUs (AMD EPYC, Intel Xeon).", "PBEsol Fermi sheets at 295 K, with their orbits in a magnetic field, in our DFT code (18 atoms): 129 s on 16 vCPUs (AMD EPYC 9R45).", "LAK Fermi sheets at 295 K, with their orbits in a magnetic field, in our DFT code (18 atoms): 306 s on 16 vCPUs (Intel Xeon).", "HSE06 Fermi sheets at 295 K, with their orbits in a magnetic field, in our DFT code (18 atoms): 397 s on 16 vCPUs (Intel Xeon).", "r²SCAN with spin–orbit coupling Fermi sheets at 295 K, with their orbits in a magnetic field, in our DFT code, in which at least one calculation stopped for want of memory: 1,187 s on 16 vCPUs (Intel Xeon).", "r²SCAN with spin–orbit coupling Fermi sheets at 295 K, with their orbits in a magnetic field, in our DFT code (18 atoms): 187 s on 16 vCPUs (AMD EPYC).", "r²SCAN with spin–orbit coupling Fermi sheets at 295 K, for the sum over their triangles, in our DFT code (18 atoms): 397 s on 16 vCPUs (AMD EPYC).", "r²SCAN with spin–orbit coupling Fermi sheets at 295 K, for the sum over their triangles, in our DFT code, in which at least one calculation stopped for want of memory (18 atoms): 502 s on 16 vCPUs (AMD EPYC).", "r²SCAN with spin–orbit coupling Fermi sheets at 295 K, for the sum over their triangles, in our DFT code (18 atoms): 1,852 s on 32 vCPUs (Intel Xeon)."]}